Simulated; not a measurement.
{"formula": "Li2CePN", "space_group": "I4/mcm", "property": "relaxed structure and formation energy", "method": {"name": "r²SCAN", "program": "dft", "known_error": "On compounds other than oxides and halides in our tests, it missed measured formation enthalpies by 0.06 eV per atom and volumes by 1.6% on average. Its competing phases and elements may have used any of our builds. Put on one zero, their energies agreed within 0.13 meV per atom in nine of ten, but about one magnetic run in fifty ended in another state."}, "notes": ["A learned potential took the relaxation's first steps, and DFT finished it. No distortion of lower symmetry was looked for, except any that an order of spins or orbitals brings, so the crystal may be unstable against one.", "The hull is built from a list of measured and predicted phases of these elements, in the same method. Most of those were relaxed by a learned potential and then loosely by DFT, which in a few left the potential's cell as it was.", "The formation energy is relative to bcc Li, fcc Ce, black P (measured enthalpies usually start from red P or else from white P, which lies higher) and N₂ molecules.", "Our list of phases has no other structure of this formula, so none was compared."], "caution": "Some of these results are doubtful; see the notes after them.", "values": {"formation_energy_eV_per_atom": -1.147, "energy_above_hull_meV_per_atom": 51, "cohesive_energy_eV_per_atom": 4.21, "band_gap_eV": 0.54, "gap_is_direct": true, "least_direct_gap_eV": 0.54, "density_g_per_cm3": 4.24, "volume_Å3_per_atom": 15.58, "magnetic_order": "none", "dimensions_of_bonding": 3, "is_polar": false, "nearest_neighbours_Å": {"Li–N": 2.21, "Ce–N": 2.22, "Li–P": 2.62}, "neighbours": {"Li": "2 N at 2.21 Å (143° apart) and 2 P at 2.62 Å [LiN₂P₂, with angles of 100, 116 and 143°]", "Ce": "2 N at 2.22 Å (180° apart) and 4 P at 2.96 Å [CeN₂P₄ octahedron]", "P": "4 Li at 2.62 Å and 4 Ce at 2.96 Å", "N": "4 Li at 2.21 Å and 2 Ce at 2.22 Å"}, "shortest_distances_of_other_pairs_Å": {"Li–Li": 2.79, "Li–Ce": 3.13}, "lowest_mixture_of_other_formulas": [{"formula": "Li3P", "space_group": "P6_3/mmc", "share_of_atoms": 0.356, "formation_energy_eV_per_atom": -0.799, "structure_is_from": "the Materials Project"}, {"formula": "Li3CeP2", "space_group": "P-3m1", "share_of_atoms": 0.267, "formation_energy_eV_per_atom": -1.135, "structure_is_by_analogy": true}, {"formula": "Ce3PN5", "space_group": "I4/mcm", "share_of_atoms": 0.2, "formation_energy_eV_per_atom": -1.544, "structure_is_from": "Alexandria"}, {"formula": "CeN", "space_group": "Fm-3m", "share_of_atoms": 0.178, "formation_energy_eV_per_atom": -1.7, "structure_is_from": "the Materials Project"}], "energy_above_that_mixture_meV_per_atom": 51}, "structure": {"cell": {"a": 5.923, "c": 8.881}, "sites": [["Li", "8h", 0.1667, 0.6667, 0], ["Ce", "4a", 0, 0, 0.25], ["P", "4b", 0, 0.5, 0.25], ["N", "4c", 0, 0, 0]], "relaxed_in": "r²SCAN", "before_relaxation": {"source": "a calculated one from the Alexandria database", "space_group": "I4/mcm", "cell": {"a": 5.927, "c": 8.928}, "sites": [["Li", "8h", 0.1667, 0.6667, 0], ["Ce", "4a", 0, 0, 0.25], ["P", "4b", 0, 0.5, 0.25], ["N", "4c", 0, 0, 0]]}}, "notes_on_the_results": {"notes": ["With a gap as narrow as this crystal's, r²SCAN can put the wrong valley lowest, as it does in Ge.", "Through its 2 P and 2 N, Li shares edges with 1 Li and 4 Ce, and corners with 10 Li (Li–N/P–Li 90 to 180°) and 4 Ce. Through its 4 P and 2 N, Ce shares edges with 8 Li and 4 Ce, and corners with 8 Li and 6 Ce (Ce–N/P–Ce 180°).", "No moments survive from a start with parallel spins.", "The band gap is direct, at Γ.", "At its size, the gap in r²SCAN is typically 20 to 40% too narrow, by our tests, and can be under half the real one."]}, "run_times": {"relaxation_and_ground_state": ["The learned potential PET-MAD, first guess at the structure, which DFT may not use (10 atoms): 16 s on 4 vCPUs (AMD EPYC).", "r²SCAN single point, 3 runs (10 atoms): from 6 s (245 k-points) to 10 s (75 k-points, spin-polarised) on 4 vCPUs (AMD EPYC), summing to 25 s.", "r²SCAN relaxation (10 atoms, 5×5×5 k-mesh, 5 steps): 6 s on 4 vCPUs (AMD EPYC).", "r²SCAN single point with band energies, 2 runs (10 atoms, 144 k-points): 6 s (bands at 3 k-points) and 13 s (bands at 94 k-points) on 4 vCPUs.", "Together these used 4.4 vCPU-minutes."]}}